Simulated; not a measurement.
{"formula": "Ta5Ge3", "space_group": "I4/mcm", "property": "the formation energy and the cohesive energy", "method": {"name": "the RPA on formation and cohesion, starting from the crystal as relaxed in r²SCAN", "program": "VASP 6.6.1", "as_run": ["VASP calculated the energy by the RPA, with exact exchange, on r²SCAN's orbitals, for the structure that r²SCAN relaxed, and moved no atom."], "by_quantity": ["formation energy, cohesive energy: RPA"], "in_general": "Exact exchange plus correlation in the random-phase approximation (RPA), on r²SCAN's orbitals, for the relaxed crystal, its elements and most free atoms, without vibrations. It takes metals and magnets. In our tests it missed 41 measured formation enthalpies by 0.05 eV per atom on average, and r²SCAN by 0.07. Twelve light insulators' cohesive energies were 0.1 to 0.4 eV per atom below the measurements in Goldzak et al. (2022). VASP gives the exchange and correlation energies. In a second check, our DFT code repeats them for the crystal and most elements, but no free atom. Our own scripts combine and extrapolate runs with several cutoffs, k-meshes, boxes and frozen cores.", "caveats": ["The error is judged from the changes with the k-mesh and from tests against a second program. The cohesive energy's error also has an allowance for the free atoms, which is largest, and partly a guess, for an open d shell. Both errors leave out the RPA's own error.", "The RPA's orbitals, r²SCAN's and not PBEsol's, were chosen here partly because they matched measured energies and volumes slightly better, in tests that may have included this crystal."]}, "notes": ["VASP calculated the energy by the RPA, with exact exchange, on r²SCAN's orbitals, for the structure that r²SCAN relaxed, and moved no atom.", "The exact exchange has a correction for the frozen outer core of Ge, from separate runs with and without those shells in the valence.", "The error is judged from the changes with the k-mesh and from tests against a second program. The cohesive energy's error also has an allowance for the free atoms, which is largest, and partly a guess, for an open d shell. Both errors leave out the RPA's own error. The calculations went as far as 27 k-points for Ta₅Ge₃, with reduced cutoffs on the finest mesh."], "values": {"formation_energy_by_the_RPA_in_eV_per_atom": -0.43, "cohesive_energy_by_the_RPA_in_eV_per_atom": 6.92}, "structure": {"cell": {"a": 6.627, "c": 12.023}, "sites": [["Ta", "4c", 0, 0, 0], ["Ta", "16l", 0.1608, 0.6608, 0.1539], ["Ge", "4a", 0, 0, 0.25], ["Ge", "8h", 0.364, 0.864, 0]], "relaxed_in": "r²SCAN", "starting_structure": "a calculated one from the Materials Project"}, "notes_on_the_results": {"notes": ["Formation energy by the RPA: −0.43 ± 0.03 eV per atom, from bcc Ta (space group Im-3m) and Ge (space group Fd-3m), whose energies were found beforehand. Solid Ta and Ge are as r²SCAN+rVV10 relaxed them.", "r²SCAN itself gives a formation energy of −0.418 eV per atom.", "Cohesive energy by the RPA: 6.92 ± 0.17 eV per atom, from free atoms, without zero-point motion. For comparison, it gives 8.1 ± 0.3 for bcc Ta and 3.87 for Ge, in eV per atom.", "r²SCAN itself gives a cohesive energy of 6.85 eV per atom. On the same structure as the RPA, exact exchange alone gives 3.1 eV per atom. All of these leave out spin–orbit coupling, which lowers a free atom of Ta, whose shell is open. That alone would make a measured cohesive energy lower, by up to about 0.32 eV per atom."], "on_the_method": {"uncertainty_of_the_calculation": {"formation energy": "0.03 eV per atom", "cohesive energy": "0.17 eV per atom"}}}, "run_times": {"this_calculation": ["Choice of k-meshes: 1 s on 4 vCPUs (AMD EPYC).", "VASP, r²SCAN ground state (16 atoms, 864 k-points): 14 min on 16 vCPUs (Intel Xeon).", "VASP, RPA@r²SCAN total energy with its ground state (16 atoms, 4 k-points, 460 eV cutoff, all bands, 307 eV response cutoff): 2.7 h on 32 vCPUs (AMD EPYC).", "VASP, EXX@r²SCAN energy with its ground state, 2 runs (16 atoms, 2×2×2 k-mesh): 3.2 to 3.4 min each on 16 vCPUs (AMD EPYC).", "VASP, RPA@r²SCAN total energy at reduced cutoffs with its ground state (16 atoms, 4 k-points, 380 eV cutoff, bands to 216 eV, 147 eV response cutoff): 16 min on 16 vCPUs (AMD EPYC).", "VASP, RPA@r²SCAN total energy at reduced cutoffs with its ground state, 2 runs (16 atoms, 380 eV cutoff, bands to 216 eV, 147 eV response cutoff): 59 min (3×3×3 k-mesh) and 63 min (16 k-points) on 32 vCPUs.", "Together these used 162 vCPU-hours."]}}